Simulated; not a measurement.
{"material": "amorphous Zr₃₅Al₂₇Ti₂₁Si₁₇ oxide", "nominal_atomic_percent": {"Al": 9.42, "O": 65.1, "Si": 5.93, "Ti": 7.33, "Zr": 12.22}, "how_its_cells_were_made": "The learned potential PET-MAD-S 1.6 cooled 6 melts of about 101 atoms (starting temperature 3400 to 4100 K) at 75 to 90 K/ps, with its pressure corrected to DFT's, to 45% of their starting temperature, and then to 300 K in a few ps. VASP, in r²SCAN+rVV10 without spin, then relaxed each glass's atoms and volume at 0 K. Springs kept the hot anions from pairing. So fast a quench leaves more disorder than a real glass has, and the composition may really crystallise or unmix.", "cell": "Number 2 of 6. One cell's values scatter about the glass's.", "atoms_in_the_cell": {"Al": 8, "O": 64, "Si": 6, "Ti": 8, "Zr": 12}, "structure": {"method": "A learned potential's quench, last relaxed in r²SCAN+rVV10 by our DFT code.", "cubic_cell_side_angstrom": 10.576, "positions_angstrom": {"Al": [[1.86, 0.72, 5.04], [7.28, 2.12, 6.28], [6.41, 3.11, 1.73], [3.88, 0.45, 7.56], [6.15, 9.67, 6.31], [3.04, 4.61, 8.33], [1.7, 10.35, 10.07], [6.63, 5.96, 2.73]], "O": [[10.48, 2.8, 7.65], [2.52, 1.46, 0.67], [10.3, 8.81, 7.36], [6.2, 6.95, 7.38], [9.33, 3.57, 9.77], [4.83, 4.61, 7.98], [1.1, 6.38, 6.07], [4.25, 8.69, 2.15], [10.13, 7.78, 2.04], [5.82, 3.24, 5.81], [2.9, 3.78, 1.87], [2.31, 0.09, 8.27], [2.67, 6.3, 8.62], [8.25, 2.41, 4.65], [7.76, 9.2, 6.91], [9.93, 0.91, 3.23], [8.76, 9.79, 1.21], [6.12, 0.81, 5.9], [2.7, 1.64, 3.43], [7.63, 4.52, 2.97], [7.61, 10.52, 3.81], [3.39, 0.92, 5.91], [9.09, 6.63, 6.8], [2.65, 5.96, 3.43], [3.26, 3.63, 9.76], [1.03, 7.71, 4.01], [4.83, 0.38, 3.29], [8.72, 1.02, 6.92], [3.36, 3.8, 4.56], [7.39, 8.77, 9.91], [3.92, 6.37, 6.13], [7.65, 1.92, 2.08], [1.28, 9.85, 1.24], [7.8, 4.83, 5.77], [9.65, 7.55, 9.63], [10.27, 4.31, 5.81], [1.1, 2.34, 5.15], [1.24, 6.26, 0.61], [6.13, 10.12, 1.03], [5.0, 2.54, 0.59], [7.65, 0.91, 9.83], [5.3, 5.41, 1.67], [0.8, 10.53, 6.27], [0.11, 0.52, 9.61], [2.21, 3.82, 7.04], [2.47, 8.52, 6.63], [6.98, 3.87, 0.19], [4.81, 7.51, 9.78], [8.83, 5.63, 0.97], [0.19, 5.44, 8.56], [4.84, 1.6, 8.4], [5.7, 8.68, 4.96], [0.35, 4.2, 3.13], [9.55, 8.97, 4.74], [7.49, 3.05, 7.87], [7.91, 5.61, 9.06], [5.27, 3.21, 3.08], [4.86, 9.52, 7.54], [7.04, 7.59, 2.25], [5.54, 5.79, 4.15], [1.8, 10.05, 3.76], [3.5, 9.9, 10.56], [9.49, 6.16, 4.02], [1.47, 8.66, 9.09]], "Si": [[8.32, 4.67, 10.38], [0.84, 3.3, 6.44], [8.36, 1.31, 3.38], [1.37, 9.42, 7.53], [7.54, 10.21, 0.21], [3.37, 2.84, 0.58]], "Ti": [[1.94, 3.3, 3.56], [10.13, 7.23, 5.32], [9.45, 10.03, 6.26], [4.23, 4.89, 3.01], [0.94, 6.79, 9.48], [4.82, 8.83, 0.39], [8.82, 4.36, 4.35], [2.42, 7.08, 5.22]], "Zr": [[5.66, 3.12, 9.13], [6.1, 9.34, 3.21], [8.06, 7.64, 8.18], [4.68, 1.97, 4.63], [9.33, 1.66, 8.94], [5.73, 5.26, 6.13], [3.07, 10.54, 2.15], [0.74, 6.13, 2.54], [8.65, 7.68, 0.79], [0.02, 9.62, 2.8], [4.2, 7.55, 7.87], [9.21, 4.61, 7.64]]}}, "density": {"method": "The volume that VASP's r²SCAN+rVV10 gave after the learned potential's quench.", "known_error": "It was 4% from the measured density (root mean square) in 45 oxide glasses and dense films.", "g_per_cm3": 4.05}, "thermal_conductivity": {"method": "Calculated by the harmonic theory of Allen and Feldman, in r²SCAN+rVV10 without spin, by our plane-wave PAW DFT code. That relaxed the cell's atoms again at its volume, to 0.003 eV/Å, and found its force constants by perturbation theory, at 500 eV and Γ. They were interpolated to 4×4×4 wavevectors, with the long-ranged forces of the Born charges. A mode's diffusivity sums its couplings to the others by the heat flux, and we gave that sum's delta function a Gaussian's standard deviation of 1.3 meV, which is four spacings of the lower half of the modes. The modes have Bose–Einstein statistics, and the structure is frozen at every temperature. Anharmonicity, the long free paths of sound waves, any electrons' heat and a film's interfaces are left out.", "known_error": "It usually reads low, and it failed its check on films. For about 55 bulk oxide glasses at room temperature, it gave a median 0.8 of the measured value, and 0.65 to 1.1 for eight in ten. About a quarter of those were measured as diffusivities, which we multiplied by our own heat capacities. For 19 oxide and nitride films the median was 0.8 too, but that range was 0.5 to 1.6, and it predicted the changes between one laboratory's films no better than assuming none. In–Zn and In–Ga–Zn oxides read 0.45 to 0.75, and no oxide of Hf or Zr could be checked. Other temperatures are nearly unchecked, and the cold values can be much lower still, as Si₃N₄'s was at 100 K.", "cautions": ["Some of these results are doubtful; see the notes after them."], "at_300_k_w_per_m_k": 1.02, "along_x_y_and_z_at_300_k_w_per_m_k": [1.04, 1.01, 1.02], "by_temperature_w_per_m_k": {"100 K": 0.469, "150 K": 0.678, "200 K": 0.831, "250 K": 0.942, "300 K": 1.02, "400 K": 1.13, "500 K": 1.19, "600 K": 1.22}, "notes_on_the_results": {"cautions": ["In this cell, some interpolated modes away from Γ are imaginary, and are left out."]}}, "dielectric_response": {"method": "Perturbation theory in r²SCAN+rVV10 by our DFT code, on a shifted 2×2×2 mesh, with the ions' part from the harmonic modes at Γ. One soft mode can dominate that part in a cell.", "known_error": "These weren't themselves checked against measurements. In 356 oxide cells both constants were a median 2% above those of a method in VASP, whose static constant erred by about 25% against measured oxides. That one was 1.6 to 1.8 times too high for five of nine films with much La or Zr, and only 0.4 to 0.6 of the four highest measured constants, those of Nb₂O₅, SrTa₂O₆, LaLuO₃ and a bismuth borate.", "electronic_dielectric_constant": 3.9, "static_dielectric_constant": 16.6, "mean_born_charges_e": {"Al": 3.13, "O": -2.22, "Si": 3.52, "Ti": 4.47, "Zr": 5.01}}, "run_times": ["r²SCAN+rVV10 relaxation, perturbation theory with a field and Allen–Feldman sums in our DFT code (98 atoms): 478 s on 16 vCPUs (AMD EPYC)."]}